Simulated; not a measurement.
{"formula": "BaMn2Sn2", "space_group": "I4/mmm", "property": "band gap", "method": {"name": "HSE06, without phonons or spin–orbit coupling", "program": "dft", "known_error": "In our tests HSE06 closed several narrow gaps, of up to 0.3 eV, and an optical one of 0.75 eV. A zero can also be false where the real crystal has a lower symmetry."}, "notes": ["The remaining notes are on the crystal's structure and ground state.", "r²SCAN can give a metal moments that are too large, or that the real one lacks, and can choose the wrong order.", "r²SCAN's large moments on Mn made several metals' volumes over 5% too large in our tests."], "structure": {"cell": {"a": 4.752, "c": 11.771}, "sites": [["Ba", "2a", 0, 0, 0], ["Mn", "4d", 0, 0.5, 0.25], ["Sn", "4e", 0, 0, 0.3735]], "relaxed_in": "r²SCAN", "starting_structure": "a calculated one from the Materials Project"}, "values": {"band_gap_eV": 0.0}, "ground_state": {"method": "r²SCAN", "program": "dft", "energy_above_hull_meV_per_atom": 0, "band_gap_eV": 0.0, "band_gap_with_spin_orbit_eV": 0.0, "magnetic_order": "antiferromagnetic"}, "notes_on_the_results": {"notes": ["The valence and conduction bands overlap, by at least 0.12 eV."]}, "run_times": {"this_property": ["HSE06 single point with band energies (5 atoms, 147 k-points, bands at 6 k-points, spin-polarised): 3.0 min on 16 vCPUs (AMD EPYC).", "HSE06 single point (5 atoms, 147 k-points, spin-polarised): 60 s on 16 vCPUs (AMD EPYC).", "Together these used 63 vCPU-minutes."]}}